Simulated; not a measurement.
{"material": "amorphous Sb₂₉Te₇₁", "nominal_atomic_percent": {"Sb": 29.0, "Te": 71.0}, "how_its_cells_were_made": "A learned potential (a NEP) cooled 6 melts of about 100 atoms (starting temperature 1200 K) at 0.7 to 2.1 K/ps, under 0.3 GPa, and another, PET-MAD, annealed them. VASP, in r²SCAN+rVV10 without spin, then relaxed each glass's atoms and volume at 0 K. The melts were cooled under a load, which was chosen to bring six trial glasses near their measured densities. So fast a quench leaves more disorder than a real glass has, and the composition may really crystallise or unmix.", "cell": "Number 6 of 6. One cell's values scatter about the glass's.", "atoms_in_the_cell": {"Sb": 30, "Te": 73}, "structure": {"method": "A learned potential's quench, last relaxed in r²SCAN+rVV10 by our DFT code.", "cubic_cell_side_angstrom": 15.413, "positions_angstrom": {"Sb": [[12.78, 1.43, 8.98], [4.51, 6.17, 12.08], [6.6, 9.23, 8.41], [2.3, 14.02, 0.62], [0.78, 9.92, 1.33], [7.14, 6.99, 2.83], [8.15, 1.95, 9.58], [4.73, 14.42, 9.68], [2.72, 1.86, 13.26], [1.62, 0.83, 8.46], [3.77, 8.25, 0.39], [13.17, 6.86, 0.39], [2.42, 2.28, 2.52], [13.64, 9.57, 8.11], [9.57, 9.73, 5.53], [2.04, 6.07, 3.27], [13.93, 15.18, 5.14], [1.53, 9.18, 5.66], [5.08, 10.41, 11.63], [10.34, 14.86, 12.04], [7.68, 8.82, 14.43], [1.5, 12.1, 9.1], [15.1, 3.59, 5.9], [1.6, 8.09, 10.01], [9.78, 6.41, 9.95], [13.53, 13.11, 15.05], [8.03, 4.33, 13.29], [11.41, 2.44, 2.47], [6.14, 13.06, 6.36], [9.16, 0.18, 2.97]], "Te": [[10.91, 14.5, 15.34], [8.33, 12.86, 3.06], [8.82, 0.57, 5.71], [13.59, 0.71, 2.29], [10.66, 7.0, 14.35], [4.29, 3.75, 4.29], [8.06, 9.49, 1.93], [2.06, 5.91, 15.34], [14.24, 4.01, 14.96], [7.94, 13.17, 12.4], [12.2, 9.58, 1.47], [3.28, 12.64, 11.55], [6.8, 1.51, 1.95], [1.16, 1.26, 5.38], [0.02, 3.13, 8.85], [11.76, 5.36, 3.05], [6.06, 1.23, 7.66], [5.53, 13.18, 2.96], [5.87, 3.45, 11.66], [6.14, 10.3, 5.81], [3.18, 9.92, 8.51], [12.46, 2.05, 5.89], [6.97, 7.44, 11.56], [15.28, 7.86, 3.61], [3.4, 13.6, 6.99], [9.45, 9.42, 8.33], [14.05, 14.49, 8.26], [5.97, 6.56, 15.19], [11.34, 2.97, 15.05], [6.12, 6.65, 7.21], [14.97, 10.44, 10.55], [5.73, 10.9, 14.4], [10.06, 15.2, 9.13], [8.33, 6.69, 5.43], [14.56, 3.91, 12.24], [14.13, 13.72, 12.11], [15.23, 11.34, 6.43], [12.18, 8.5, 5.28], [2.99, 8.8, 12.61], [10.25, 4.02, 11.48], [14.24, 6.67, 11.71], [11.62, 13.35, 4.07], [11.61, 12.35, 11.49], [12.01, 10.85, 14.31], [6.89, 12.65, 9.11], [0.99, 13.57, 3.1], [0.07, 7.42, 7.47], [10.94, 12.11, 6.46], [6.41, 0.4, 12.03], [8.4, 3.35, 5.37], [0.14, 3.95, 2.76], [11.92, 5.88, 6.16], [9.42, 5.49, 1.58], [2.69, 11.04, 3.14], [8.59, 12.98, 15.2], [4.73, 0.12, 14.25], [4.2, 8.41, 3.24], [15.03, 8.05, 14.01], [2.52, 5.07, 5.98], [13.19, 0.91, 12.02], [12.47, 6.29, 8.91], [8.64, 1.89, 14.59], [3.78, 3.72, 0.34], [1.23, 11.87, 14.57], [9.12, 10.37, 11.78], [11.15, 8.32, 11.8], [3.65, 6.12, 9.37], [9.56, 3.78, 7.85], [1.59, 0.08, 11.28], [3.85, 2.69, 8.68], [0.77, 0.84, 15.15], [5.1, 0.39, 3.9], [14.1, 11.51, 2.5]]}}, "density": {"method": "The volume that VASP's r²SCAN+rVV10 gave after the learned potential's quench.", "known_error": "It was about 4% under the measured density in 32 chalcogenide glasses and films.", "g_per_cm3": 5.88}, "thermal_conductivity": {"method": "Calculated by the harmonic theory of Allen and Feldman, in r²SCAN+rVV10 without spin, by our plane-wave PAW DFT code. That relaxed the cell's atoms again at its volume, to 0.003 eV/Å, and found its force constants by perturbation theory, at 300 eV and Γ. They were interpolated to 4×4×4 wavevectors. The long-ranged forces of the Born charges are left out in this cell, where the filled and empty levels at that k-point, which may be a defect's, lie within 0.5 eV, and the levels there are smeared by 0.05 eV. A mode's diffusivity sums its couplings to the others by the heat flux, and we gave that sum's delta function a Gaussian's standard deviation of 0.25 meV, which is four spacings of the lower half of the modes. The modes have Bose–Einstein statistics, and the structure is frozen at every temperature. Anharmonicity, the long free paths of sound waves, any electrons' heat and a film's interfaces are left out.", "known_error": "It usually reads low, and it failed its check on changes. For about 35 chalcogenide glasses and films at room temperature, it gave a median of about 0.75 of the measured value, and 0.6 to 1.15 for eight in ten. Most bulk selenides read about 0.7, as did Ge₂Sb₂Te₅, the best-measured film, while one laboratory's films and two Te-rich glasses mostly read high. It followed the changes among bulk Ge–Ga–Se glasses, but among like tellurides it did worse than assuming none. Other temperatures are unchecked, and many such glasses soften or crystallise below 600 K.", "cautions": ["Some of these results are doubtful; see the notes after them."], "at_300_k_w_per_m_k": 0.167, "along_x_y_and_z_at_300_k_w_per_m_k": [0.153, 0.169, 0.18], "by_temperature_w_per_m_k": {"100 K": 0.157, "150 K": 0.163, "200 K": 0.165, "250 K": 0.167, "300 K": 0.167, "400 K": 0.168, "500 K": 0.168, "600 K": 0.168}, "notes_on_the_results": {"cautions": ["In this cell, some interpolated modes away from Γ are imaginary, and are left out."]}}, "notes_on_the_results": {"remarks": ["4 of the 6 melts showed Bragg peaks at first, and ended amorphous only when cooled again, faster."]}, "run_times": ["r²SCAN+rVV10 relaxation, perturbation theory and Allen–Feldman sums in our DFT code (103 atoms): 3,359 s on 16 vCPUs (AMD EPYC)."]}